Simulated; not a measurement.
{"formula": "C6H12Cl4N2O2Sn", "space_group": "P-1", "property": "spin–orbit splittings at the band edges", "method": {"name": "r²SCAN with spin–orbit coupling", "program": "dft", "known_error": "In our tests on 11 semiconductors with no atom heavier than tellurium, r²SCAN's split-off energies were typically 5% under the measured ones (in Carrier and Wei, arXiv:cond-mat/0403409), while its gaps are usually too narrow, and its spin splittings have had only one test against measurement (Sakano et al., arXiv:1205.3005)."}, "notes": ["The bands, and so the gap, were made self-consistent with spin–orbit coupling, with no atom moved.", "The crystal has an inversion, which with time reversal keeps every level twofold, so no band's spins are split.", "Coordinates of k are in the reciprocal axes of the conventional cell.", "The remaining notes are on the crystal's structure and ground state.", "In a crystal of molecules, the gap in r²SCAN+rVV10 was typically 35 to 45% narrower than by G₀W₀ in our tests."], "structure": {"cell": {"a": 7.247, "b": 9.042, "c": 10.298, "alpha": 91.74, "beta": 104.95, "gamma": 97.28}, "sites": [["N", "2i", 0.0429, 0.3521, 0.2512], ["N", "2i", 0.3237, 0.0259, 0.6103], ["H", "2i", 0.0125, 0.2397, 0.2522], ["H", "2i", 0.0596, 0.5901, 0.8024], ["H", "2i", 0.2101, 0.0115, 0.6515], ["H", "2i", 0.2482, 0.8801, 0.0369], ["H", "2i", 0.2772, 0.687, 0.0312], ["H", "2i", 0.3069, 0.2099, 0.3714], ["H", "2i", 0.315, 0.9757, 0.5188], ["H", "2i", 0.3331, 0.6968, 0.5849], ["H", "2i", 0.397, 0.3659, 0.4877], ["H", "2i", 0.3954, 0.5332, 0.6671], ["H", "2i", 0.4052, 0.104, 0.8629], ["H", "2i", 0.4315, 0.2779, 0.7965], ["Sn", "2i", 0.1104, 0.7475, 0.2262], ["C", "2i", 0.2195, 0.4191, 0.3042], ["C", "2i", 0.2969, 0.7878, 0.0963], ["C", "2i", 0.3665, 0.328, 0.3811], ["C", "2i", 0.4445, 0.6503, 0.6575], ["C", "2i", 0.5017, 0.8243, 0.1845], ["C", "2i", 0.4862, 0.1046, 0.6789], ["O", "2i", 0.2706, 0.5568, 0.2977], ["O", "2i", 0.3705, 0.8752, 0.3711], ["Cl", "2i", 0.0109, 0.2879, 0.5792], ["Cl", "2i", 0.0192, 0.0081, 0.8022], ["Cl", "2i", 0.1754, 0.3987, 0.9217], ["Cl", "2i", 0.4678, 0.745, 0.8186]], "relaxed_in": "r²SCAN+rVV10", "starting_structure": "a measured one from the Crystallography Open Database"}, "values": {"r²SCAN_gap_without_the_coupling_eV": 4.34, "r²SCAN_gap_with_the_coupling_eV": 4.33, "valence_top_at": "zone-boundary point k = (0.5, 0, 0)", "conduction_bottom_at": "Γ", "valence_spin_splitting_meV": 0, "valence_spin_splitting_coefficient_α_eV_Å": 0, "conduction_spin_splitting_meV": 0, "conduction_spin_splitting_coefficient_α_eV_Å": 0}, "ground_state": {"method": "r²SCAN+rVV10", "program": "dft", "energy_above_hull_meV_per_atom": 160, "magnetic_order": "none"}, "notes_on_the_results": {"notes": ["Without the coupling, neither edge is a threefold level that lies clear of the other bands, so no split-off energy is given."]}, "run_times": {"this_property": ["r²SCAN single point, 2 runs (54 atoms): 17 s (72 k-points) and 22 s (18 k-points) on 16 vCPUs.", "r²SCAN single point with band energies, 2 runs (54 atoms, 18 k-points): 25 s (bands at 94 k-points) and 28 s (bands at 45 k-points) on 16 vCPUs (Intel Xeon).", "r²SCAN+SOC single point with band energies (54 atoms, 18 k-points, with a search for the band edges over many further k-points): 46 s on 16 vCPUs (Intel Xeon).", "Together these used 37 vCPU-minutes."]}}